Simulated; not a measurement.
{"subject": "InP with C on 3.12% of the In sites (6.1×10²⁰ cm⁻³)", "series": ["Dopants on 3.12% of the In sites of InP (6.1×10²⁰ cm⁻³)", "C on In in InP"], "host": {"name": "InP", "space_group": "F-43m", "conventional_vectors_ang": {"a": [5.886, 0.0, 0.0], "b": [0.0, 5.886, 0.0], "c": [0.0, 0.0, 5.886]}, "about": "Its lattice was relaxed beforehand in our DFT code, with r²SCAN+rVV10.", "conduction_edge_at": "Γ", "valence_edge_at": "Γ"}, "cell": {"about": "One neutral dopant in a periodic cell with the undoped lattice, so the dopants form an ordered array, all of them substitutional, with no pairs, clusters or compensating defects. It doesn't show whether so much can be dissolved, or how much of it would be active in a real sample. In particular, one neutral dopant can't form a negative DX centre by taking another's electron.", "formula": "In31P32C", "nearest_dopants_apart_ang": 11.8, "vectors_ang": [[11.771, 0.0, 0.0], [0.0, 11.771, 0.0], [0.0, 0.0, 11.771]]}, "structure": {"method": "r²SCAN in VASP 6.6.1 (our patched build), on a k-mesh of 3×3×3, through Γ, with our own optimiser. PBEsol first relaxed 6 starts with no symmetry in a cell of 64 atoms: the dopant on its site, with its neighbours moved out or in, with a bond broken in either of two ways, and shaken. r²SCAN then relaxed the lowest few there, each with the symmetry that it nearly had, and the best once more with no symmetry and a bond stretched. A form with less symmetry is taken only if it's lower by about 0.03 eV. In r²SCAN, a dopant whose valence differs from the replaced atom's began with a moment, and unless one is given lost it, or was lower without it. A hybrid's own relaxation, which wasn't run, might trap a carrier that this leaves free.", "site": "In site, beside 4 P", "point_group": "3m", "keeps_the_site's_symmetry": false, "dopant's_move_ang": 0.73, "bonds_ang": ["P 1.863", "P 1.863", "P 1.863", "P 3.106"], "moment_bohr_magnetons": 1.0, "the_replaced_atom's_bonds_ang": ["P 2.549", "P 2.549", "P 2.549", "P 2.549"], "atoms_near_the_dopant_ang": ["C 0.000 0.000 0.000", "P 0.839 0.839 1.436", "P 0.839 -1.436 -0.839", "P -1.436 0.839 -0.839", "P -1.793 -1.793 1.793", "In -0.346 2.510 -2.510", "In 2.510 -0.346 -2.510", "In 2.510 2.510 0.346", "In -0.469 2.409 3.208", "In -0.469 -3.208 -2.409", "In 2.409 -0.469 3.208", "In 2.409 -3.208 0.469", "In -3.208 -0.469 -2.409", "In -3.208 2.409 0.469"], "other_forms": [{"energy_over_it_eV": 0.23, "site": "In site, beside 4 P", "point_group": "-43m", "keeps_the_site's_symmetry": true, "dopant's_move_ang": 0.0, "bonds_ang": ["P 2.023", "P 2.023", "P 2.023", "P 2.023"]}], "notes": ["Another site or form lies close, and the other methods might prefer it."]}, "lattice_strain": {"method": "r²SCAN in VASP 6.6.1 (our patched build): the doped cell's stress, less the undoped cell's and corrected for the plane waves' cutoff and the forces left on its atoms, over the host's stiffness. This is the strain that would free the cell, to first order, averaged over the dopant's orientations. It includes the free carriers' own effect. The bands below are at the undoped lattice, and the gap's further change is the undoped host's under this strain, in r²SCAN.", "known_error": "Against measured lattices, for 17 dopants in Si, Ge, diamond, GaAs, GaSb and two oxides, the median error in the strain over the dopants' density was 0.25 Å³, or 9%, with every sign right, which passed our check. In those oxides, Nb's in SrTiO₃ was 1% too large, and Sn's in In₂O₃ 37% too small. It has no layered host.", "mean_linear_strain_percent": -0.569, "linear_strain_over_the_dopants'_density_ang3": -9.28, "gap's_further_change_eV": 0.1}, "bands": {"method": "Each method is a self-consistent run in VASP 6.6.1 (our patched build) on the structure above, with a Gaussian smearing of 0.08 eV and no spin–orbit coupling. Our own script unfolds its orbitals by projecting them on the host's Bloch states. A doped cell's band edge is where most of the weight of the host's edge state has gone, so the dopant's own states may lie in the gap beyond it. Where the dopant splits degenerate states, an edge or valley is the mean of those that fold onto one k-point of the cell. Changes are from the same cell with no dopant, and an edge's own shift is against the mean potential at the cores of the host's atoms beyond the dopant's neighbours. A share on an atom is that of the weight within all the atoms' spheres. Carriers count as free where over half of their orbital (or 35%, if that gives a whole number of them) lies on the host's few states nearest the edge, or nearly all on its nearest dozen, and the edge itself holds some. Two filled orbitals that share one such state evenly count as one. The plane waves reach 430 eV, with the PAW files C_GW, In_d_GW and P_GW. Levels are from the doped cell's valence edge, and their ranges are over the k-points that were run. The dopant's own are the states with over a quarter of their weight on it, within the energies that were looked at. For these levels, an edge that isn't well defined is taken as the undoped cell's, aligned by the potential at the cores, or, in a cell with no free carriers or partly filled band, as its lowest empty level, if that is higher.", "known_error": "Which of a dopant's carriers are bound, and its own levels, weren't checked against measurements, and one dopant in a cell can't be a mixture of charge states. Mo on 6.25% of In₂O₃'s In sites has no free electrons here in HSE06, though measured Mo-doped films have 2 to 5×10²⁰ cm⁻³. In our tests on F in ZnO and Al in Si, a cutoff of 620 eV with finer grids moved the meta-GGAs' change of gap, Fermi level and mass by at most 1%. For Al in 54 atoms of Si, a finer k-mesh moved HSE06's by 3%, 1% and under 1%. The array's shape matters. For 147 dopants in two shapes of cell, scaled to one concentration, r²SCAN's change of gap differed by a median of 0.012 eV (28% of it), and for one in ten by over 0.04 eV, or more than its own size. ", "r²SCAN, a meta-GGA": {"k_mesh": "3×3×3, through Γ", "spin": "It was started with a moment, and the array's moments are all parallel. An edge's level is the two spins' mean.", "outcome": "It gives no free carriers.", "moment_bohr_magnetons": {"cell": 1.0, "in_the_dopant's_sphere": 0.33, "in_its_neighbours'": 0.02}, "gap_change_eV": -0.308, "conduction_edge": {"shift_eV": -0.279, "weight_kept_percent": 61, "on_the_dopant_percent": 2.9, "split_in_the_minority_spin_between": [{"shift_eV": -0.255, "weight_percent": 61}, {"shift_eV": 0.05, "weight_percent": 11}, {"shift_eV": 0.487, "weight_percent": 20}], "minority_spin_over_majority_eV": 0.049}, "valence_edge": {"shift_eV": 0.029, "weight_kept_percent": 81, "on_the_dopant_percent": 2.4, "split_in_the_majority_spin_between": [{"shift_eV": -0.171, "weight_percent": 8}, {"shift_eV": -0.031, "weight_percent": 60}, {"shift_eV": 0.364, "weight_percent": 21}], "minority_spin_over_majority_eV": -0.082}, "gap_between_the_cell's_filled_and_empty_bands_at_the_k_points_run_eV": 0.415, "impurity_bands_in_the_gap": [{"spin": "majority", "mean_eV": 0.26, "range_eV": [0.19, 0.34], "filled_percent": 100, "on_the_dopant_percent": 25, "on_its_neighbours_percent": 19, "can_hold_electrons": 1}], "energies_looked_at_eV": [-1.1, 3.3], "notes": ["The cell's own gap is narrower than that between these edges, since other states lie between them."]}, "TASK, a meta-GGA made for band gaps": {"k_mesh": "3×3×3, through Γ", "spin": "It was started with a moment, and the array's moments are all parallel. An edge's level is the two spins' mean.", "outcome": "It gives no free carriers.", "moment_bohr_magnetons": {"cell": 1.0, "in_the_dopant's_sphere": 0.36, "in_its_neighbours'": -0.01}, "gap_change_eV": -0.442, "conduction_edge": {"shift_eV": -0.398, "weight_kept_percent": 50, "on_the_dopant_percent": 7.3, "split_in_the_majority_spin_between": [{"shift_eV": -0.471, "weight_percent": 50}, {"shift_eV": 0.316, "weight_percent": 39}], "minority_spin_over_majority_eV": 0.145}, "valence_edge": {"shift_eV": 0.044, "weight_kept_percent": 78, "on_the_dopant_percent": 2.6, "split_in_the_majority_spin_between": [{"shift_eV": -0.099, "weight_percent": 10}, {"shift_eV": -0.027, "weight_percent": 60}, {"shift_eV": 0.466, "weight_percent": 18}], "minority_spin_over_majority_eV": -0.082}, "gap_between_the_cell's_filled_and_empty_bands_at_the_k_points_run_eV": 0.804, "impurity_bands_in_the_gap": [{"spin": "majority", "mean_eV": 0.37, "range_eV": [0.31, 0.42], "filled_percent": 100, "on_the_dopant_percent": 28, "on_its_neighbours_percent": 21, "can_hold_electrons": 1}, {"spin": "minority", "mean_eV": 1.33, "range_eV": [1.23, 1.38], "filled_percent": 0, "on_the_dopant_percent": 29, "on_its_neighbours_percent": 16, "can_hold_electrons": 1}], "dopant's_own_levels": [{"shell": "p", "lies": "in the gap", "spin": "majority", "mean_eV": 0.37, "range_eV": [0.31, 0.39], "filled_percent": 100, "on_the_dopant_percent": 28}, {"shell": "p", "lies": "in the gap", "spin": "minority", "mean_eV": 1.34, "range_eV": [1.25, 1.38], "filled_percent": 0, "on_the_dopant_percent": 29}], "energies_looked_at_eV": [-1.2, 3.8], "notes": ["The cell's own gap is narrower than that between these edges, since other states lie between them."]}, "LAK, a meta-GGA made for gaps and bonding": {"k_mesh": "3×3×3, through Γ", "spin": "It was started with a moment, and the array's moments are all parallel. An edge's level is the two spins' mean.", "outcome": "It gives no free carriers.", "moment_bohr_magnetons": {"cell": 1.0, "in_the_dopant's_sphere": 0.35, "in_its_neighbours'": 0.0}, "conduction_edge": {"note": "It isn't well defined, since the dopant spreads its weight over levels that lie well apart.", "split_in_the_minority_spin_between": [{"shift_eV": -0.383, "weight_percent": 34}, {"shift_eV": -0.194, "weight_percent": 28}, {"shift_eV": 0.394, "weight_percent": 30}]}, "valence_edge": {"shift_eV": 0.045, "weight_kept_percent": 78, "on_the_dopant_percent": 2.6, "split_in_the_majority_spin_between": [{"shift_eV": -0.026, "weight_percent": 70}, {"shift_eV": 0.431, "weight_percent": 17}], "minority_spin_over_majority_eV": -0.07}, "gap_between_the_cell's_filled_and_empty_bands_at_the_k_points_run_eV": 0.772, "impurity_bands_in_the_gap": [{"spin": "majority", "mean_eV": 0.35, "range_eV": [0.3, 0.39], "filled_percent": 100, "on_the_dopant_percent": 28, "on_its_neighbours_percent": 21, "can_hold_electrons": 1}, {"spin": "minority", "mean_eV": 1.37, "range_eV": [1.18, 1.42], "filled_percent": 0, "on_the_dopant_percent": 28, "on_its_neighbours_percent": 15, "can_hold_electrons": 1}], "dopant's_own_levels": [{"shell": "p", "lies": "in the gap", "spin": "majority", "mean_eV": 0.35, "range_eV": [0.3, 0.37], "filled_percent": 100, "on_the_dopant_percent": 28}, {"shell": "p", "lies": "in the gap", "spin": "minority", "mean_eV": 1.38, "range_eV": [1.34, 1.42], "filled_percent": 0, "on_the_dopant_percent": 29}], "energies_looked_at_eV": [-1.2, 3.6]}, "no_result": {"HSE06": "It wasn't run in this cell."}, "agreement": "The methods agree on the number of free carriers. At the undoped lattice the gap narrows in r²SCAN and TASK."}, "run_times": ["PBEsol relaxation of a doped cell in VASP, 6 runs (64 atoms): 175 to 626 s each on 16 vCPUs (AMD EPYC, Intel Xeon).", "r²SCAN relaxation of a doped cell in VASP, 4 runs (64 atoms): 1,214 to 5,015 s each on 32 vCPUs (AMD EPYC, Intel Xeon).", "r²SCAN bands of the doped cell in VASP (64 atoms): 2,328 s on 32 vCPUs (AMD EPYC).", "r²SCAN bands of the undoped cell in VASP (64 atoms): 728 s on 32 vCPUs (AMD EPYC).", "TASK bands of the doped cell in VASP (64 atoms): 1,936 s on 32 vCPUs (AMD EPYC).", "TASK bands of the undoped cell in VASP (64 atoms): 919 s on 32 vCPUs (Intel Xeon).", "LAK bands of the doped cell in VASP (64 atoms): 1,879 s on 32 vCPUs (AMD EPYC).", "LAK bands of the undoped cell in VASP (64 atoms): 964 s on 32 vCPUs (AMD EPYC).", "r²SCAN stress of the doped cell in VASP (64 atoms): 2,221 s on 32 vCPUs (AMD EPYC).", "r²SCAN stress of the undoped cell in VASP (64 atoms): 558 s on 32 vCPUs (AMD EPYC)."]}